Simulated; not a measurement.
{"formula": "C9H9BrO", "space_group": "P2_1/c", "property": "band gap", "method": {"name": "HSE06, without phonons or spin–orbit coupling, but for the values that name the coupling", "program": "dft", "known_error": "In our tests on crystals of molecules or rare-gas atoms, HSE06's gap was 2 to 4.6 eV narrower than our G₀W₀'s and 3.8 narrower than one measured band gap, though 0.3 above one edge of absorption."}, "notes": ["Coordinates of k are in the reciprocal axes of the conventional cell."], "structure": {"cell": {"a": 11.906, "b": 4.87, "c": 15.872, "beta": 120.76}, "sites": [["C", "4e", 0.1076, 0.0577, 0.1369], ["C", "4e", 0.1198, 0.717, 0.2691], ["C", "4e", 0.171, 0.5865, 0.7346], ["C", "4e", 0.201, 0.6035, 0.3616], ["C", "4e", 0.2287, 0.1377, 0.1326], ["C", "4e", 0.3013, 0.5057, 0.7921], ["C", "4e", 0.3318, 0.6813, 0.4179], ["C", "4e", 0.333, 0.2078, 0.2386], ["C", "4e", 0.3836, 0.6227, 0.883], ["H", "4e", 0.0191, 0.6496, 0.2245], ["H", "4e", 0.0402, 0.5739, 0.5763], ["H", "4e", 0.0544, 0.2417, 0.1367], ["H", "4e", 0.1635, 0.052, 0.8897], ["H", "4e", 0.2633, 0.5345, 0.6081], ["H", "4e", 0.3157, 0.0854, 0.7573], ["H", "4e", 0.3935, 0.587, 0.4891], ["H", "4e", 0.4859, 0.565, 0.9247], ["H", "4e", 0.4911, 0.1286, 0.7509], ["O", "4e", 0.4627, 0.1882, 0.2593], ["Br", "4e", 0.2005, 0.0681, 0.539]], "relaxed_in": "r²SCAN+rVV10", "starting_structure": "a measured one from the Crystallography Open Database"}, "values": {"band_gap_eV": 4.99, "gap_type": "indirect, but nearly direct", "valence_top_at": "zone-boundary point k = (0.5, 0.5, 0)", "conduction_bottom_at": "zone-boundary point k = (0.5, 0, 0)", "least_direct_gap_eV": 5.0, "least_direct_gap_at": "zone-boundary point k = (0.5, 0.5, 0)", "band_gap_with_spin_orbit_eV": 4.99}, "ground_state": {"method": "r²SCAN+rVV10", "program": "dft", "energy_above_hull_meV_per_atom": 163, "band_gap_eV": 4.18, "magnetic_order": "none"}, "notes_on_the_results": {"notes": ["Spin–orbit coupling doesn't change the gap in r²SCAN on this structure, and so is taken not to change HSE06's.", "The remaining notes are on the crystal's structure and ground state.", "Its volume ends 7% smaller than in the measured structure from which it began. The calculation leaves out thermal and zero-point expansion."]}, "run_times": {"this_property": ["HSE06 single point with band energies (80 atoms, 8 k-points, bands at 4 k-points): 29 s on 32 vCPUs (Intel Xeon).", "r²SCAN single point, 2 runs (80 atoms): 15 s (16 k-points) and 29 s (48 k-points) on 16 vCPUs (Intel Xeon).", "r²SCAN single point with band energies, 2 runs (80 atoms, 16 k-points): 30 s (bands at 36 k-points) and 44 s (bands at 45 k-points) on 16 vCPUs (Intel Xeon).", "r²SCAN+SOC single point with band energies (80 atoms, 16 k-points, with a search for the band edges over many further k-points): 77 s on 16 vCPUs (Intel Xeon).", "Together these used 67 vCPU-minutes.", "Of these, the runs added for a study of the band edges with spin–orbit coupling (methods run: r²SCAN, r²SCAN+SOC) used 52 vCPU-minutes.", "A calculation may also rest on runs that weren't added for it."]}}